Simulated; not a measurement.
{"formula": "KCrP2Se7", "space_group": "C2", "property": "lattice thermal conductivity", "of": {"temperature_K": 300}, "method": {"name": "harmonic phonons by finite displacements in r²SCAN+rVV10", "program": "Our DFT code for the forces and phonopy 4.13 for the interpolation, with our own scripts for the force constants and sums", "known_error": "In our tests of r²SCAN, 11 of 136 crystals with a measured structure had an imaginary mode, and in 7 crystals whose lowest mode was at 20i to 73i cm⁻¹, VASP's lay within 9 cm⁻¹ of it."}, "notes": ["Wavevectors q are in the reciprocal axes of the conventional cell.", "The remaining notes are on the crystal's structure and ground state.", "Without a U, the gap in r²SCAN+rVV10 of a compound with moments on an open d shell can be several times too narrow.", "r²SCAN+rVV10 can choose the wrong magnetic order, or give one to a crystal that really has none."], "caution": "Some of these results are doubtful; see the notes after them.", "values": {"conductivity_W_per_m_K": null}, "structure": {"cell": {"a": 9.055, "b": 10.125, "c": 6.545, "beta": 98.3}, "sites": [["K", "2a", 0, 0, 0], ["Cr", "2b", 0, 0.4137, 0.5], ["P", "4c", 0.2036, 0.7602, 0.578], ["Se", "2b", 0, 0.8964, 0.5], ["Se", "4c", 0.15, 0.5817, 0.7377], ["Se", "4c", 0.1554, 0.3909, 0.2107], ["Se", "4c", 0.1786, 0.2428, 0.6895]], "relaxed_in": "r²SCAN+rVV10", "starting_structure": "a calculated one from the Open Quantum Materials Database"}, "ground_state": {"method": "r²SCAN+rVV10", "program": "our DFT code", "energy_above_hull_meV_per_atom": 5, "magnetic_order": "antiferromagnetic"}, "notes_on_the_results": {"notes": ["No conductivity was calculated, since the Boltzmann equation needs every phonon to be real.", "There are imaginary modes at 2 of the 6 wavevectors that were calculated. The lowest calculated mode is 15i cm⁻¹ at q = (1, 0, 1/2). It has 52% of its kinetic energy on K and 43% on Se. K moves furthest. So the crystal would probably distort at 0 K, unless zero-point motion prevents it. Heat can make such a structure stable, which harmonic phonons can't show."]}, "run_times": {"this_property": ["Our DFT code, r²SCAN+rVV10 single point, 155 runs (spin-polarised): from 25 s (22 atoms, 48 k-points) to 2.6 min (44 atoms, 24 k-points) on 16 vCPUs, summing to 3.4 h.", "Our DFT code, PBEsol+U single point (22 atoms, 20 k-points, spin-polarised): 52 s on 4 vCPUs (Intel Xeon).", "Our DFT code, PBEsol+U single point (22 atoms, 72 k-points, spin-polarised): 45 s on 16 vCPUs (Intel Xeon).", "Our DFT code, PBEsol+U relaxation (22 atoms, 20 k-points, spin-polarised, 6 steps): 24 s on 16 vCPUs (Intel Xeon).", "Our DFT code, PBEsol+U single point with band energies, 2 runs (22 atoms, 72 k-points, spin-polarised): 63 s (bands at 65 k-points) and 76 s (bands at 43 k-points) on 16 vCPUs (Intel Xeon).", "Our DFT code, PBEsol+U DFPT permittivity and Born charges with their ground state (22 atoms, 45 k-points, further k-points of its own for the field's response, spin-polarised): 5.3 min on 16 vCPUs (Intel Xeon).", "phonopy, phonon spectrum and thermal properties from given force constants (11 atoms): 5 s on 4 vCPUs (Intel Xeon).", "phonopy, phonon density of states from given force constants (11 atoms): 2 s on 4 vCPUs (Intel Xeon).", "Together these used 58 vCPU-hours."]}}